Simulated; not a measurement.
{"material": "amorphous SiO₂ on SiGe₃", "family": "amorphous insulators on silicon, germanium and other cubic channels", "design": {"channel": "SiGe3", "host": "Si", "guest": "Si", "share": 0.5, "nitrogen": 0}, "what": "one periodic stack of amorphous SiO₂ and SiGe₃(001), with two interfaces", "formula": "Ge64O108Si70", "method": "A stack is periodic, with two abrupt interfaces on SiGe₃(001), and has no native oxide, interlayer, hydrogen or fixed charge. The insulator has just enough extra anions to take the electrons of the faces' cut bonds. The channel is an unstrained, ordered cell of eight atoms, and not a random alloy. The insulator was melted and quenched between the faces by the learned potential PET-MAD, with every mass set to 25 u, under restraints that keep the channel whole, its back bonds free of anions, the anions apart and the film unpolarised. Then r²SCAN relaxed it for up to about eight steps at one k-point, with the channel's inner planes held, and lined up the two sides by the potentials at their atoms. The insulator's edges are medians over 6 cells of the glass alone, which PET-MAD quenched and r²SCAN relaxed. They are from PBE0 with 1/ε∞ of exact exchange, in one snapshot of PET-MAD's zero-point and 300 K vibrations. The channel's edges are HSE06's at r²SCAN's lattice, with the valence edge raised as spin–orbit coupling raises r²SCAN's. The code is our DFT code, but for the channel's lattice and spin–orbit shift and the glass's ε∞, which are VASP's.", "check_against_measurements": {"summary": "This method failed its check, against internal photoemission from one group on 12 channels and photoemission from seven groups on silicon. Between channels, a change in the insulator's conduction edge over the channel's valence edge was 0.68 eV off (root mean square), where 0.5 was allowed and predicting no change gives 0.70. A change of insulator was 0.69 eV off for electrons, against 0.64, and 0.87 for holes, against 0.92. Without silica, both were about twice as far off as predicting no change. Against internal photoemission, the conduction edges of insulators other than silica lay 0.5 eV too low on silicon, on average, and 0.5 eV too high on germanium. Barriers for holes were 0.7 eV too high on average, and Al₂O₃'s and HfO₂'s on silicon 0.9 to 2.3 eV too high. Nine of the alloy channels weren't compared, SiGe among them. The channel's gap, which the barrier for electrons subtracts, is unchecked, as are the density, the permittivity and the bonds.", "properties": {}}, "caveats": ["The potential feels no long-range field, and it sets where the ions near the interface end up, and so the interface's dipole. Melting eight pairs again in r²SCAN moved their mean barriers by up to 0.7 eV, and the standard errors leave that out.", "A stack has a gap if r²SCAN gives it over 0.3 eV at its one k-point. The others are averaged in, and the mean is unsound if they are the majority.", "By our own rule, a cell is partly crystallised if its cations' strongest Bragg peak is over half a perfect crystal's. Glassy ones have 0.15 to 0.4 of it, and some lie between.", "The hybrid's gaps of these glasses can miss those of real films by about 2 eV either way. Silica's is 9.9 eV against a measured 8.9 (Afanas'ev and Stesmans, 2000)."], "this_stack": {"electron_barrier_ev": 5.452, "hole_barrier_ev": 3.561, "r2scan_gap_at_one_k_point_ev": 0.098}, "mean_of_all_stacks": {"electron_barrier_ev": 3.938, "hole_barrier_ev": 5.075, "percent_with_a_gap": 80.0}, "partly_crystallised": false, "strongest_bragg_peak_of_the_cations": 0.204, "mean_atom_of_the_channel_faces": {"bonds_to_insulator_anions": 1.875, "bonds_to_insulator_cations": 0.0, "bonds_along_the_face": 0.0, "share_with_under_four_bonds": 0.125}, "largest_force_left_ev_angstrom": 0.072, "quench_ps": 13.8, "structure_from_learned_potential": {"lattice_angstrom": [[11.229, 0.0, 0.0], [0.0, 11.229, 0.0], [0.0, 0.0, 32.329]], "sites_fractional": [["Ge", 0.9777, 0.9642, 0.4405], ["Ge", 0.2536, 0.2633, 0.4329], ["Ge", 0.0183, 0.5132, 0.4314], ["Ge", 0.2255, 0.7315, 0.4386], ["Ge", 0.5276, 0.0484, 0.4366], ["Ge", 0.7503, 0.2578, 0.4354], ["Ge", 0.5603, 0.5532, 0.432], ["Ge", 0.7628, 0.767, 0.4246], ["Ge", 0.3759, 0.1314, 0.3903], ["Ge", 0.3815, 0.632, 0.3947], ["Ge", 0.8799, 0.1212, 0.3951], ["Ge", 0.8809, 0.6254, 0.3869], ["Si", 0.1317, 0.3816, 0.3879], ["Si", 0.1265, 0.8771, 0.3934], ["Si", 0.6382, 0.3898, 0.3896], ["Si", 0.6263, 0.8958, 0.3906], ["Si", 0.2503, 0.0001, 0.3498], ["Si", 0.2576, 0.5058, 0.3485], ["Si", 0.7537, 0.0067, 0.3479], ["Si", 0.7555, 0.5034, 0.3456], ["Ge", 0.0027, 0.2507, 0.3495], ["Ge", 0.0086, 0.7554, 0.3472], ["Ge", 0.505, 0.2594, 0.3487], ["Ge", 0.502, 0.7605, 0.3495], ["Ge", 0.1264, 0.1236, 0.3039], ["Ge", 0.3736, 0.3764, 0.3039], ["Ge", 0.1264, 0.6236, 0.3039], ["Ge", 0.3736, 0.8764, 0.3039], ["Ge", 0.6264, 0.1236, 0.3039], ["Ge", 0.8736, 0.3764, 0.3039], ["Ge", 0.6264, 0.6236, 0.3039], ["Ge", 0.8736, 0.8764, 0.3039], ["Ge", 0.0014, 0.9986, 0.2595], ["Ge", 0.2486, 0.2514, 0.2595], ["Ge", 0.0014, 0.4986, 0.2595], ["Ge", 0.2486, 0.7514, 0.2595], ["Ge", 0.5014, 0.9986, 0.2595], ["Ge", 0.7486, 0.2514, 0.2595], ["Ge", 0.5014, 0.4986, 0.2595], ["Ge", 0.7486, 0.7514, 0.2595], ["Ge", 0.3736, 0.1236, 0.2161], ["Ge", 0.3736, 0.6236, 0.2161], ["Ge", 0.8736, 0.1236, 0.2161], ["Ge", 0.8736, 0.6236, 0.2161], ["Si", 0.1264, 0.3764, 0.2161], ["Si", 0.1264, 0.8764, 0.2161], ["Si", 0.6264, 0.3764, 0.2161], ["Si", 0.6264, 0.8764, 0.2161], ["Si", 0.2486, 0.9986, 0.1737], ["Si", 0.2486, 0.4986, 0.1737], ["Si", 0.7486, 0.9986, 0.1737], ["Si", 0.7486, 0.4986, 0.1737], ["Ge", 0.0014, 0.2514, 0.1737], ["Ge", 0.0014, 0.7514, 0.1737], ["Ge", 0.5014, 0.2514, 0.1737], ["Ge", 0.5014, 0.7514, 0.1737], ["Ge", 0.1264, 0.1236, 0.1303], ["Ge", 0.3736, 0.3764, 0.1303], ["Ge", 0.1264, 0.6236, 0.1303], ["Ge", 0.3736, 0.8764, 0.1303], ["Ge", 0.6264, 0.1236, 0.1303], ["Ge", 0.8736, 0.3764, 0.1303], ["Ge", 0.6264, 0.6236, 0.1303], ["Ge", 0.8736, 0.8764, 0.1303], ["Ge", 0.0072, 0.9923, 0.0858], ["Ge", 0.2533, 0.2439, 0.0845], ["Ge", 0.0055, 0.4944, 0.0852], ["Ge", 0.2513, 0.7515, 0.0827], ["Ge", 0.4997, 0.9961, 0.0888], ["Ge", 0.7566, 0.2463, 0.0871], ["Ge", 0.5011, 0.5005, 0.0854], ["Ge", 0.7584, 0.7408, 0.0865], ["Ge", 0.3706, 0.1029, 0.0421], ["Ge", 0.3753, 0.6187, 0.0392], ["Ge", 0.8881, 0.1196, 0.0441], ["Ge", 0.8731, 0.6092, 0.0397], ["Si", 0.1308, 0.3679, 0.0423], ["Si", 0.1237, 0.8769, 0.0378], ["Si", 0.6357, 0.3777, 0.047], ["Si", 0.6308, 0.8729, 0.0517], ["Si", 0.2506, 0.9877, 0.9912], ["Si", 0.2286, 0.5071, 0.9991], ["Si", 0.7323, 0.0116, 0.0124], ["Si", 0.7818, 0.4499, 0.9997], ["Ge", 0.0062, 0.2454, 0.9949], ["Ge", 0.0179, 0.7193, 0.9968], ["Ge", 0.5257, 0.2271, 0.012], ["Ge", 0.5297, 0.7436, 0.0053], ["O", 0.4354, 0.3649, 0.5339], ["Si", 0.7494, 0.7188, 0.7259], ["Si", 0.7809, 0.9825, 0.6251], ["O", 0.3207, 0.3894, 0.8022], ["Si", 0.3849, 0.6525, 0.7887], ["O", 0.0677, 0.5464, 0.6315], ["O", 0.1963, 0.3267, 0.7349], ["Si", 0.27, 0.0873, 0.7917], ["O", 0.2598, 0.4749, 0.5951], ["O", 0.7761, 0.0975, 0.5953], ["O", 0.3781, 0.8513, 0.8853], ["Si", 0.9011, 0.0078, 0.8689], ["O", 0.4563, 0.0019, 0.6717], ["Si", 0.252, 0.1345, 0.9125], ["O", 0.6648, 0.6625, 0.4491], ["Si", 0.1354, 0.0133, 0.7164], ["Si", 0.7902, 0.6065, 0.5501], ["O", 0.6339, 0.1588, 0.4497], ["O", 0.8227, 0.9714, 0.8295], ["Si", 0.4004, 0.4419, 0.4952], ["O", 0.1612, 0.2355, 0.8962], ["O", 0.9107, 0.9631, 0.6453], ["Si", 0.8886, 0.3118, 0.6703], ["O", 0.5793, 0.0527, 0.9255], ["O", 0.8394, 0.6739, 0.7616], ["Si", 0.7246, 0.0392, 0.8004], ["Si", 0.5757, 0.0811, 0.6715], ["O", 0.2796, 0.4522, 0.9558], ["O", 0.3907, 0.5333, 0.662], ["Si", 0.1432, 0.7147, 0.827], ["O", 0.6878, 0.6036, 0.7045], ["Si", 0.358, 0.8942, 0.6681], ["O", 0.6875, 0.9921, 0.6641], ["O", 0.638, 0.6313, 0.8999], ["O", 0.6409, 0.12, 0.0066], ["O", 0.5396, 0.3497, 0.8276], ["Si", 0.323, 0.3156, 0.7585], ["Si", 0.9459, 0.4896, 0.5242], ["O", 0.9902, 0.1135, 0.86], ["O", 0.3498, 0.0124, 0.825], ["Si", 0.3717, 0.5186, 0.9237], ["O", 0.26, 0.0394, 0.5227], ["Si", 0.1613, 0.2731, 0.6884], ["O", 0.8083, 0.0577, 0.9037], ["O", 0.7802, 0.3678, 0.8383], ["O", 0.0158, 0.5894, 0.7155], ["Si", 0.7083, 0.7339, 0.8741], ["O", 0.3892, 0.1684, 0.9018], ["O", 0.4643, 0.0287, 0.4847], ["O", 0.1843, 0.8514, 0.8336], ["Si", 0.0743, 0.6342, 0.6715], ["Si", 0.8939, 0.1512, 0.743], ["O", 0.3642, 0.6096, 0.7418], ["O", 0.0791, 0.6829, 0.8714], ["O", 0.3394, 0.8603, 0.6192], ["O", 0.2595, 0.7658, 0.4905], ["O", 0.1655, 0.1901, 0.4683], ["O", 0.8145, 0.3017, 0.6273], ["O", 0.2648, 0.6445, 0.8169], ["Si", 0.1301, 0.5307, 0.5864], ["O", 0.8857, 0.3549, 0.9962], ["O", 0.7529, 0.8708, 0.5956], ["O", 0.6079, 0.3904, 0.6755], ["Si", 0.5871, 0.817, 0.7924], ["O", 0.6219, 0.2593, 0.8916], ["O", 0.8895, 0.2563, 0.7779], ["O", 0.0486, 0.9971, 0.4867], ["O", 0.9768, 0.7376, 0.9448], ["Si", 0.9658, 0.6062, 0.7622], ["Si", 0.7026, 0.9786, 0.9232], ["O", 0.4341, 0.3566, 0.7302], ["O", 0.0318, 0.3167, 0.6717], ["O", 0.5046, 0.2624, 0.9601], ["O", 0.1571, 0.6497, 0.5584], ["O", 0.8052, 0.4636, 0.5386], ["Si", 0.3717, 0.7961, 0.9311], ["O", 0.6813, 0.162, 0.8211], ["Si", 0.9449, 0.8588, 0.6775], ["O", 0.9704, 0.4431, 0.4774], ["O", 0.209, 0.9976, 0.7607], ["O", 0.4145, 0.7692, 0.6869], ["O", 0.4431, 0.1514, 0.5582], ["O", 0.8427, 0.4357, 0.6912], ["O", 0.3789, 0.4573, 0.8789], ["Si", 0.1334, 0.1028, 0.5088], ["O", 0.3573, 0.361, 0.4562], ["O", 0.5735, 0.1687, 0.7125], ["O", 0.2991, 0.5392, 0.5052], ["O", 0.4468, 0.7827, 0.7924], ["O", 0.7348, 0.4738, 0.9528], ["O", 0.6851, 0.8584, 0.8976], ["O", 0.8203, 0.8025, 0.6947], ["Si", 0.7092, 0.2208, 0.6069], ["O", 0.9721, 0.893, 0.8859], ["O", 0.4431, 0.3452, 0.6118], ["O", 0.5949, 0.1777, 0.6349], ["O", 0.0665, 0.1696, 0.5439], ["Si", 0.9709, 0.7513, 0.895], ["O", 0.2836, 0.8726, 0.9625], ["O", 0.6064, 0.9574, 0.7998], ["O", 0.4964, 0.8046, 0.9557], ["O", 0.8473, 0.6978, 0.877], ["Si", 0.4019, 0.0395, 0.53], ["O", 0.1744, 0.1315, 0.6874], ["O", 0.5508, 0.7643, 0.6043], ["O", 0.6467, 0.6509, 0.9863], ["O", 0.3571, 0.1791, 0.7689], ["O", 0.6898, 0.707, 0.5371], ["Si", 0.5256, 0.1859, 0.9183], ["O", 0.642, 0.7881, 0.7479], ["O", 0.0101, 0.7509, 0.6539], ["Si", 0.6298, 0.5699, 0.9443], ["Si", 0.6831, 0.7505, 0.5865], ["Si", 0.5643, 0.3124, 0.7163], ["Si", 0.9035, 0.3624, 0.8102], ["O", 0.6562, 0.7423, 0.8284], ["Si", 0.4283, 0.8145, 0.5838], ["Si", 0.6604, 0.2873, 0.8435], ["O", 0.454, 0.9242, 0.5534], ["O", 0.6661, 0.3829, 0.7451], ["Si", 0.7068, 0.4624, 0.7034], ["O", 0.5231, 0.5064, 0.4815], ["O", 0.0452, 0.4482, 0.5572], ["Si", 0.3402, 0.424, 0.6329], ["O", 0.7657, 0.6339, 0.5999], ["O", 0.1304, 0.6087, 0.9907], ["O", 0.2601, 0.3339, 0.6594], ["O", 0.1781, 0.1711, 0.8181], ["O", 0.9394, 0.4839, 0.787], ["O", 0.6364, 0.2859, 0.5698], ["O", 0.3309, 0.6584, 0.9254], ["Si", 0.4907, 0.2835, 0.5698], ["O", 0.4739, 0.5631, 0.813], ["O", 0.0295, 0.909, 0.7128], ["O", 0.9218, 0.6351, 0.5294], ["O", 0.8643, 0.8568, 0.4543], ["O", 0.752, 0.9423, 0.9691], ["O", 0.0152, 0.3359, 0.8415], ["O", 0.3798, 0.7048, 0.5565], ["O", 0.2354, 0.926, 0.6892], ["O", 0.2299, 0.1052, 0.9623], ["O", 0.8454, 0.2016, 0.699], ["Si", 0.4279, 0.4378, 0.8312], ["Si", 0.3492, 0.6417, 0.6925], ["Si", 0.0869, 0.2162, 0.8525], ["O", 0.2158, 0.0104, 0.8909], ["Si", 0.284, 0.9273, 0.8574], ["O", 0.2102, 0.6594, 0.6832], ["O", 0.1119, 0.627, 0.4499], ["O", 0.0263, 0.1059, 0.7413], ["Si", 0.2704, 0.666, 0.5278], ["O", 0.7893, 0.0572, 0.7567], ["O", 0.4996, 0.51, 0.9469], ["O", 0.0539, 0.6898, 0.7895]]}, "structure_after_r2scan": {"lattice_angstrom": [[11.229, 0.0, 0.0], [0.0, 11.229, 0.0], [0.0, 0.0, 32.329]], "sites_fractional": [["Ge", 0.9737, 0.9529, 0.4412], ["Ge", 0.2461, 0.2568, 0.4272], ["Ge", 0.0062, 0.5118, 0.43], ["Ge", 0.2184, 0.7248, 0.4383], ["Ge", 0.5119, 0.0429, 0.4366], ["Ge", 0.7309, 0.2349, 0.4201], ["Ge", 0.5477, 0.5507, 0.4338], ["Ge", 0.7536, 0.7612, 0.4247], ["Ge", 0.3748, 0.1323, 0.3873], ["Ge", 0.3747, 0.6286, 0.3946], ["Ge", 0.8857, 0.1102, 0.393], ["Ge", 0.875, 0.6264, 0.3859], ["Si", 0.1207, 0.3795, 0.3878], ["Si", 0.1254, 0.8744, 0.3943], ["Si", 0.6299, 0.3963, 0.3887], ["Si", 0.6183, 0.8916, 0.3922], ["Si", 0.2483, 0.9982, 0.3489], ["Si", 0.2524, 0.5014, 0.3484], ["Si", 0.747, 0.0014, 0.348], ["Si", 0.7539, 0.5029, 0.3446], ["Ge", 0.9991, 0.249, 0.3476], ["Ge", 0.0075, 0.7546, 0.347], ["Ge", 0.5063, 0.2577, 0.347], ["Ge", 0.4982, 0.7571, 0.3494], ["Ge", 0.1264, 0.1236, 0.3039], ["Ge", 0.3736, 0.3764, 0.3039], ["Ge", 0.1264, 0.6236, 0.3039], ["Ge", 0.3736, 0.8764, 0.3039], ["Ge", 0.6264, 0.1236, 0.3039], ["Ge", 0.8736, 0.3764, 0.3039], ["Ge", 0.6264, 0.6236, 0.3039], ["Ge", 0.8736, 0.8764, 0.3039], ["Ge", 0.0014, 0.9986, 0.2595], ["Ge", 0.2486, 0.2514, 0.2595], ["Ge", 0.0014, 0.4986, 0.2595], ["Ge", 0.2486, 0.7514, 0.2595], ["Ge", 0.5014, 0.9986, 0.2595], ["Ge", 0.7486, 0.2514, 0.2595], ["Ge", 0.5014, 0.4986, 0.2595], ["Ge", 0.7486, 0.7514, 0.2595], ["Ge", 0.3736, 0.1236, 0.2161], ["Ge", 0.3736, 0.6236, 0.2161], ["Ge", 0.8736, 0.1236, 0.2161], ["Ge", 0.8736, 0.6236, 0.2161], ["Si", 0.1264, 0.3764, 0.2161], ["Si", 0.1264, 0.8764, 0.2161], ["Si", 0.6264, 0.3764, 0.2161], ["Si", 0.6264, 0.8764, 0.2161], ["Si", 0.2486, 0.9986, 0.1737], ["Si", 0.2486, 0.4986, 0.1737], ["Si", 0.7486, 0.9986, 0.1737], ["Si", 0.7486, 0.4986, 0.1737], ["Ge", 0.0014, 0.2514, 0.1737], ["Ge", 0.0014, 0.7514, 0.1737], ["Ge", 0.5014, 0.2514, 0.1737], ["Ge", 0.5014, 0.7514, 0.1737], ["Ge", 0.1264, 0.1236, 0.1303], ["Ge", 0.3736, 0.3764, 0.1303], ["Ge", 0.1264, 0.6236, 0.1303], ["Ge", 0.3736, 0.8764, 0.1303], ["Ge", 0.6264, 0.1236, 0.1303], ["Ge", 0.8736, 0.3764, 0.1303], ["Ge", 0.6264, 0.6236, 0.1303], ["Ge", 0.8736, 0.8764, 0.1303], ["Ge", 0.0069, 0.9921, 0.0863], ["Ge", 0.2536, 0.243, 0.0847], ["Ge", 0.9996, 0.5001, 0.0848], ["Ge", 0.2484, 0.7528, 0.0824], ["Ge", 0.4962, 0.999, 0.0884], ["Ge", 0.7516, 0.2498, 0.0868], ["Ge", 0.4994, 0.5028, 0.0849], ["Ge", 0.7547, 0.7428, 0.0859], ["Ge", 0.367, 0.1031, 0.0398], ["Ge", 0.3708, 0.6211, 0.0378], ["Ge", 0.8739, 0.1076, 0.0446], ["Ge", 0.8667, 0.6125, 0.0373], ["Si", 0.1369, 0.3784, 0.0437], ["Si", 0.1186, 0.8765, 0.0368], ["Si", 0.6303, 0.3783, 0.0446], ["Si", 0.6237, 0.8733, 0.0505], ["Si", 0.2388, 0.9903, 0.9902], ["Si", 0.223, 0.5156, 0.9966], ["Si", 0.7165, 0.0106, 0.0088], ["Si", 0.7741, 0.4544, 0.9974], ["Ge", 0.9863, 0.2627, 0.0116], ["Ge", 0.0099, 0.7232, 0.9947], ["Ge", 0.5195, 0.2287, 0.0102], ["Ge", 0.5198, 0.7489, 0.0031], ["O", 0.4116, 0.3376, 0.5275], ["Si", 0.7254, 0.7221, 0.7234], ["Si", 0.7531, 0.9804, 0.6242], ["O", 0.2988, 0.3924, 0.8002], ["Si", 0.3605, 0.6569, 0.7855], ["O", 0.0333, 0.5512, 0.6292], ["O", 0.1743, 0.3317, 0.7321], ["Si", 0.2475, 0.0928, 0.7906], ["O", 0.2248, 0.473, 0.5935], ["O", 0.7423, 0.0911, 0.5925], ["O", 0.3609, 0.8569, 0.8835], ["Si", 0.8804, 0.0126, 0.8673], ["O", 0.4316, 0.0064, 0.6736], ["Si", 0.23, 0.1382, 0.9118], ["O", 0.6597, 0.6529, 0.4495], ["Si", 0.1118, 0.0178, 0.7157], ["Si", 0.757, 0.6054, 0.5465], ["O", 0.624, 0.1542, 0.4461], ["O", 0.8027, 0.9733, 0.8279], ["Si", 0.3803, 0.4336, 0.4939], ["O", 0.1371, 0.2382, 0.896], ["O", 0.8851, 0.9688, 0.6433], ["Si", 0.8659, 0.3116, 0.6674], ["O", 0.5574, 0.0579, 0.9239], ["O", 0.8144, 0.678, 0.7594], ["Si", 0.7043, 0.0414, 0.7989], ["Si", 0.5508, 0.0855, 0.6715], ["O", 0.2702, 0.4562, 0.9537], ["O", 0.3641, 0.5352, 0.6587], ["Si", 0.1213, 0.7209, 0.825], ["O", 0.6689, 0.6082, 0.6997], ["Si", 0.3335, 0.8997, 0.6674], ["O", 0.6608, 0.995, 0.663], ["O", 0.6228, 0.6355, 0.8978], ["O", 0.6421, 0.1302, 0.0018], ["O", 0.5199, 0.3535, 0.8236], ["Si", 0.3005, 0.3199, 0.7561], ["Si", 0.9136, 0.4891, 0.5213], ["O", 0.9681, 0.1188, 0.8578], ["O", 0.3291, 0.0187, 0.8236], ["Si", 0.3621, 0.5228, 0.9214], ["O", 0.2411, 0.0347, 0.5216], ["Si", 0.1389, 0.2744, 0.6862], ["O", 0.7858, 0.0631, 0.9015], ["O", 0.7585, 0.3721, 0.8367], ["O", 0.9908, 0.5951, 0.7139], ["Si", 0.6881, 0.7398, 0.8712], ["O", 0.3664, 0.1752, 0.9017], ["O", 0.45, 0.0463, 0.4853], ["O", 0.1651, 0.8565, 0.8324], ["Si", 0.046, 0.6382, 0.6694], ["Si", 0.8722, 0.1577, 0.7419], ["O", 0.3369, 0.6143, 0.7386], ["O", 0.0589, 0.6888, 0.8696], ["O", 0.319, 0.8773, 0.6174], ["O", 0.2487, 0.758, 0.4904], ["O", 0.1769, 0.1365, 0.4519], ["O", 0.7923, 0.2938, 0.6243], ["O", 0.2409, 0.6486, 0.8139], ["Si", 0.0955, 0.5293, 0.5845], ["O", 0.8814, 0.3597, 0.9897], ["O", 0.7288, 0.8636, 0.5967], ["O", 0.5841, 0.3944, 0.6724], ["Si", 0.5642, 0.8191, 0.7899], ["O", 0.5974, 0.2652, 0.889], ["O", 0.8678, 0.264, 0.7761], ["O", 0.0276, 0.0006, 0.4883], ["O", 0.96, 0.739, 0.9434], ["Si", 0.942, 0.613, 0.7609], ["Si", 0.6798, 0.9829, 0.9201], ["O", 0.412, 0.3627, 0.7283], ["O", 0.0096, 0.3163, 0.6683], ["O", 0.4886, 0.2665, 0.9591], ["O", 0.1251, 0.6432, 0.5539], ["O", 0.771, 0.4634, 0.5333], ["Si", 0.3591, 0.8014, 0.9292], ["O", 0.6609, 0.1641, 0.8199], ["Si", 0.9201, 0.8655, 0.6761], ["O", 0.9437, 0.4449, 0.4744], ["O", 0.184, 0.0024, 0.7603], ["O", 0.3881, 0.7705, 0.6829], ["O", 0.4197, 0.1391, 0.5625], ["O", 0.82, 0.4384, 0.6856], ["O", 0.3655, 0.4632, 0.8764], ["Si", 0.1288, 0.1056, 0.5002], ["O", 0.3342, 0.3657, 0.4523], ["O", 0.5532, 0.1758, 0.7116], ["O", 0.284, 0.5328, 0.5067], ["O", 0.4231, 0.7869, 0.79], ["O", 0.7255, 0.4786, 0.9508], ["O", 0.6596, 0.8649, 0.8937], ["O", 0.7956, 0.8094, 0.693], ["Si", 0.6823, 0.2173, 0.6051], ["O", 0.9528, 0.9002, 0.8858], ["O", 0.4165, 0.3534, 0.6067], ["O", 0.5674, 0.18, 0.6339], ["O", 0.0795, 0.2179, 0.5222], ["Si", 0.952, 0.7578, 0.8936], ["O", 0.2698, 0.8767, 0.9605], ["O", 0.5866, 0.9591, 0.7972], ["O", 0.4834, 0.8126, 0.9541], ["O", 0.828, 0.7079, 0.8748], ["Si", 0.3823, 0.0354, 0.5303], ["O", 0.1528, 0.1329, 0.6858], ["O", 0.5239, 0.7626, 0.604], ["O", 0.636, 0.6564, 0.9835], ["O", 0.3331, 0.1829, 0.7663], ["O", 0.6585, 0.7097, 0.5356], ["Si", 0.5042, 0.1915, 0.9167], ["O", 0.6152, 0.7875, 0.7451], ["O", 0.9852, 0.7576, 0.6524], ["Si", 0.6187, 0.5735, 0.9422], ["Si", 0.6554, 0.7467, 0.5859], ["Si", 0.5427, 0.3198, 0.7144], ["Si", 0.8825, 0.3686, 0.8089], ["O", 0.6342, 0.744, 0.8257], ["Si", 0.4024, 0.8144, 0.5836], ["Si", 0.6389, 0.291, 0.8411], ["O", 0.4319, 0.9111, 0.5481], ["O", 0.6462, 0.3912, 0.7418], ["Si", 0.6855, 0.4666, 0.6992], ["O", 0.5055, 0.4985, 0.4821], ["O", 0.007, 0.4478, 0.5562], ["Si", 0.3125, 0.426, 0.63], ["O", 0.7351, 0.6264, 0.5967], ["O", 0.123, 0.6135, 0.9871], ["O", 0.2393, 0.3313, 0.6567], ["O", 0.1584, 0.1777, 0.8176], ["O", 0.9181, 0.4907, 0.786], ["O", 0.6105, 0.2812, 0.5676], ["O", 0.3218, 0.6628, 0.9238], ["Si", 0.4648, 0.2759, 0.5685], ["O", 0.4513, 0.5666, 0.8085], ["O", 0.0033, 0.9166, 0.7114], ["O", 0.8886, 0.6347, 0.5257], ["O", 0.8559, 0.8519, 0.4536], ["O", 0.7317, 0.9416, 0.9655], ["O", 0.9941, 0.3416, 0.8403], ["O", 0.3458, 0.6998, 0.5612], ["O", 0.2108, 0.927, 0.6889], ["O", 0.208, 0.108, 0.962], ["O", 0.8222, 0.206, 0.6977], ["Si", 0.4084, 0.4419, 0.8279], ["Si", 0.3222, 0.6437, 0.6892], ["Si", 0.0653, 0.2217, 0.8516], ["O", 0.1966, 0.0139, 0.8902], ["Si", 0.2649, 0.9326, 0.856], ["O", 0.1838, 0.6595, 0.6788], ["O", 0.1006, 0.6245, 0.4481], ["O", 0.005, 0.114, 0.7398], ["Si", 0.2479, 0.6589, 0.5283], ["O", 0.7695, 0.062, 0.7556], ["O", 0.4895, 0.5119, 0.9448], ["O", 0.0288, 0.6992, 0.788]]}, "definitions": "The barrier for holes is the channel's valence edge less the insulator's, and that for electrons is the insulator's conduction edge less the channel's. By our own rule, the glass's valence edge passes over one filled level for every 20 anions, which in oxides usually puts it 0.2 to 0.7 eV under the highest, and with nitrogen can put it further. Its conduction edge passes over up to as many empty levels that are spread over fewer than ten atoms.", "run_times": ["r²SCAN and HSE06 on the channel's crystal in our DFT code (8 atoms): 227 s on 16 vCPUs (AMD EPYC).", "melt, quench and vibrations of the glass with PET-MAD, 6 runs (117 atoms): 2,438 to 2,602 s each on 4 vCPUs (AMD EPYC).", "r²SCAN relaxation of the glass in our DFT code, 6 runs (117 atoms): 114 to 294 s each on 16 vCPUs (AMD EPYC, Intel Xeon).", "levels of the glass in our DFT code, once with HSE06 and twice with dielectric-dependent PBE0, 6 runs (117 atoms): 205 to 374 s each on 16 vCPUs (AMD EPYC, Intel Xeon).", "melt and quench of the insulator on the channel with PET-MAD, 10 runs (242 atoms): 993 to 1,383 s each on 16 vCPUs (AMD EPYC).", "r²SCAN relaxation of the stack in our DFT code, 10 runs (242 atoms): 190 to 1,127 s each on 16 vCPUs (AMD EPYC, Intel Xeon)."]}